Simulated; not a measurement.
{"title": "The residual resistivity of amorphous W45B30N25", "composition, at.%": {"W": 45.0, "B": 30.0, "N": 25.0}, "series": ["The residual resistivity of amorphous W–B–N with W:B about 3:2", "The residual resistivity of amorphous W–B–N with about 25 at.% N"], "method": "The Kubo–Greenwood formula, summed by our own script on the levels and velocities of plane-wave PAW DFT in VASP 6.6.1, in r²SCAN, PBEsol and LDA, all on structures that PBEsol relaxed at 520 eV on 2×2×2 k-points. Each method has one self-consistent run on each cell, on 8 other inequivalent k-points, at 400 eV, with a Gaussian smearing of 0.1 eV and the PBE PAW datasets B, N and W. The runs have no spin, and no moments were tried. A periodic cell conducts perfectly by itself, so each one's conductivity, as a mean over directions, was summed with an added scattering rate η of 0.1 to 0.5 eV (a Lorentzian's half width), and fitted to 1/(ρ + aη) + cη. The result is the cells' mean ρ, and the extrapolation is our own. The atoms are at rest, so it leaves out phonons, as well as grain boundaries, surfaces, spin–orbit coupling and localisation beyond the cell.", "structures found by": "Three glasses of 140 atoms in a cube were quenched on the learned potential PET-MAD-XS, which has no spin, with every mass set to 40 u. Each random packing was held at 4200 K for 4 ps, cooled to 1260 K at a fixed volume, in 20 ps, and then further at zero pressure. The learned potential PET-MAD relaxed its atoms, and PBEsol then relaxed those and its volume. That is a far faster quench than any real one, and a deposited film may be less dense, differently ordered, partly crystalline or of several phases.", "our tests": "We haven't tested the size of the glass's cell, or the speed of its quench.", "lab check": "This method missed its lab check on glasses. r²SCAN (or PBEsol, for one with moments) was off by a factor of 1.5 on average, where our limit for passing is 1.35, against the measured resistivities of 14 amorphous alloys of transition metals with Si, Al or N. It was too low for 12 of them, and sevenfold too low for the richest in Si. It also put two of Ti with Si in the wrong order, among three pairs that differ only in composition. All were of two elements, only one had N, and none had Cu, Ru, Rh, Ir, B, C, O or two transition metals.", "results": {"r²SCAN": {"the residual resistivity, in µΩ·cm": 244, "the same from each cell alone, µΩ·cm": [261, 241, 231], "the same from η of 0.2 to 0.6 eV, µΩ·cm": 237, "states at the Fermi level, per eV and atom": 0.31}, "PBEsol": {"the residual resistivity, in µΩ·cm": 230, "the same from each cell alone, µΩ·cm": [242, 229, 218], "the same from η of 0.2 to 0.6 eV, µΩ·cm": 224, "states at the Fermi level, per eV and atom": 0.34}, "LDA": {"the residual resistivity, in µΩ·cm": 229, "the same from each cell alone, µΩ·cm": [240, 228, 217], "the same from η of 0.2 to 0.6 eV, µΩ·cm": 223, "states at the Fermi level, per eV and atom": 0.34}}, "the methods' range, as % of their mean": 6, "each element's rough share of the states at the Fermi level within the atoms' spheres, in r²SCAN, %": {"W": 86, "B": 7, "N": 7}, "the relaxed cells, in PBEsol": {"density, g/cm³": 13.4, "shortest and typical distance from an atom of the first element to the nearest of the second, Å": {"N–N": [2.33, 2.56], "N–B": [1.41, 2.36], "N–W": [1.86, 2.01], "B–B": [1.62, 1.77], "B–W": [2.06, 2.22], "W–W": [2.5, 2.71]}}, "the first cell": {"vectors, Å": [[11.596, 0.0, 0.0], [0.0, 11.596, 0.0], [0.0, 0.0, 11.596]], "atoms, Å": [["B", 3.56, 6.83, 4.71], ["B", 6.21, 0.6, 1.46], ["B", 4.43, 10.95, 4.04], ["B", 4.24, 1.59, 7.8], ["B", 5.9, 6.5, 9.28], ["B", 3.8, 6.38, 1.8], ["B", 2.68, 6.68, 3.09], ["B", 10.25, 9.72, 10.86], ["B", 5.68, 4.97, 9.93], ["B", 6.9, 10.49, 2.08], ["B", 4.46, 9.1, 11.54], ["B", 4.79, 10.57, 10.77], ["B", 5.88, 5.36, 5.35], ["B", 0.15, 6.5, 9.6], ["B", 3.12, 1.69, 6.51], ["B", 2.13, 5.02, 9.52], ["B", 7.66, 7.92, 5.83], ["B", 3.12, 0.69, 0.97], ["B", 7.22, 0.66, 5.61], ["B", 1.61, 9.87, 4.56], ["B", 7.11, 11.19, 6.96], ["B", 10.43, 8.55, 1.72], ["B", 8.71, 6.78, 1.12], ["B", 4.36, 5.94, 5.98], ["B", 6.14, 3.62, 4.63], ["B", 4.8, 9.77, 5.44], ["B", 7.24, 1.35, 10.48], ["B", 8.85, 6.14, 9.29], ["B", 10.47, 5.76, 8.72], ["B", 8.05, 9.46, 1.4], ["B", 4.56, 7.63, 8.81], ["B", 3.85, 1.6, 9.49], ["B", 6.12, 4.9, 8.12], ["B", 7.67, 8.31, 0.27], ["B", 10.98, 4.38, 0.65], ["B", 4.35, 10.14, 7.24], ["B", 5.37, 8.97, 8.01], ["B", 7.59, 7.18, 8.87], ["B", 6.33, 2.23, 5.65], ["B", 0.76, 0.76, 9.39], ["B", 0.43, 0.4, 11.03], ["B", 5.77, 9.71, 3.44], ["N", 1.43, 10.09, 1.25], ["N", 9.34, 10.05, 4.77], ["N", 11.06, 9.03, 7.69], ["N", 8.36, 0.57, 11.02], ["N", 8.79, 5.3, 5.31], ["N", 10.91, 4.61, 3.64], ["N", 0.43, 2.47, 2.22], ["N", 8.88, 6.07, 2.45], ["N", 2.21, 1.25, 3.75], ["N", 9.13, 2.91, 2.65], ["N", 1.2, 6.7, 3.11], ["N", 4.0, 3.18, 2.64], ["N", 0.94, 5.47, 5.61], ["N", 7.27, 10.26, 9.53], ["N", 5.14, 3.33, 0.56], ["N", 2.19, 7.07, 11.39], ["N", 9.8, 1.08, 4.33], ["N", 8.93, 3.4, 7.54], ["N", 9.76, 10.14, 9.55], ["N", 6.18, 6.56, 2.77], ["N", 10.11, 7.38, 0.93], ["N", 1.64, 7.6, 7.17], ["N", 3.02, 3.91, 4.72], ["N", 1.72, 9.15, 10.2], ["N", 10.96, 7.83, 4.56], ["N", 0.3, 2.14, 5.37], ["N", 9.4, 9.53, 1.99], ["N", 2.3, 3.56, 0.49], ["N", 9.62, 0.9, 7.96], ["N", 10.15, 2.59, 10.29], ["N", 11.44, 11.33, 6.24], ["N", 2.92, 9.85, 7.54], ["N", 0.37, 3.41, 7.77], ["N", 9.91, 0.55, 1.55], ["N", 7.51, 2.47, 9.54], ["W", 10.95, 2.09, 0.55], ["W", 2.5, 3.12, 8.34], ["W", 10.18, 6.01, 11.02], ["W", 11.07, 6.07, 2.24], ["W", 3.55, 8.88, 3.79], ["W", 6.92, 10.76, 11.42], ["W", 1.11, 9.7, 6.76], ["W", 0.28, 10.12, 9.3], ["W", 3.81, 3.97, 10.76], ["W", 7.71, 1.73, 7.51], ["W", 0.76, 8.74, 2.76], ["W", 5.64, 11.35, 8.77], ["W", 6.18, 6.87, 7.12], ["W", 0.91, 5.57, 7.64], ["W", 2.66, 10.7, 11.13], ["W", 6.92, 3.48, 11.25], ["W", 11.07, 10.63, 1.01], ["W", 2.39, 2.28, 2.03], ["W", 5.65, 5.35, 1.2], ["W", 3.65, 8.05, 6.72], ["W", 10.96, 2.71, 3.73], ["W", 4.27, 6.82, 11.11], ["W", 2.15, 7.34, 9.23], ["W", 4.54, 3.6, 6.38], ["W", 2.53, 0.14, 8.18], ["W", 5.98, 2.94, 2.39], ["W", 4.39, 4.97, 3.73], ["W", 10.15, 0.51, 9.87], ["W", 5.8, 7.58, 4.5], ["W", 8.91, 6.45, 7.05], ["W", 5.59, 2.94, 8.85], ["W", 1.44, 7.53, 5.07], ["W", 9.41, 0.1, 6.12], ["W", 1.6, 3.55, 5.92], ["W", 7.46, 5.23, 3.71], ["W", 5.01, 1.3, 11.35], ["W", 4.01, 2.06, 4.36], ["W", 5.9, 8.23, 1.56], ["W", 8.14, 2.28, 4.3], ["W", 9.9, 8.14, 9.07], ["W", 5.08, 0.29, 6.09], ["W", 0.3, 8.04, 11.32], ["W", 6.42, 0.44, 3.57], ["W", 2.09, 1.81, 10.89], ["W", 8.15, 1.56, 1.26], ["W", 3.96, 5.48, 8.33], ["W", 7.65, 9.22, 7.87], ["W", 4.64, 10.68, 1.66], ["W", 9.87, 8.71, 6.12], ["W", 1.56, 0.51, 5.47], ["W", 7.36, 6.29, 11.0], ["W", 8.78, 4.33, 1.25], ["W", 7.44, 4.19, 6.46], ["W", 2.88, 8.4, 1.27], ["W", 6.15, 8.62, 10.12], ["W", 10.7, 5.96, 5.05], ["W", 2.27, 11.08, 2.81], ["W", 0.01, 3.94, 9.77], ["W", 8.98, 3.96, 9.37], ["W", 11.58, 1.45, 7.51], ["W", 1.38, 5.23, 11.59], ["W", 9.05, 11.15, 3.2], ["W", 7.28, 9.93, 5.17]]}, "notes_on_the_results": {"doubts": ["Up to 29 of a cell's light atoms ended within 1.6 Å of another, and so are bonded to each other."]}, "run_times": ["melting and quenching, on the learned potential PET-MAD-XS, 3 runs (140 atoms): 1,087 to 1,564 s each on 4 vCPUs (AMD EPYC, Intel Xeon).", "relaxations with the learned potential PET-MAD, and not DFT, 3 runs (140 atoms): 24 to 71 s each on 4 vCPUs (AMD EPYC).", "PBEsol relaxation, in VASP, 6 runs (140 atoms): 637 to 2,432 s each on 32 vCPUs (AMD EPYC).", "r²SCAN single point with optical matrix elements, in VASP, 3 runs (140 atoms): 383 to 949 s each on 32 vCPUs (AMD EPYC, Intel Xeon).", "PBEsol single point with optical matrix elements, in VASP, 3 runs (140 atoms): 553 to 778 s each on 32 vCPUs (AMD EPYC).", "LDA single point with optical matrix elements, in VASP, 3 runs (140 atoms): 403 to 587 s each on 32 vCPUs (AMD EPYC, Intel Xeon)."]}